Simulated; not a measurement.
{"formula": "AcScWO6", "space_group": "P-31c", "property": "Bader charges", "method": {"name": "r²SCAN, with Bader's analysis of the density", "program": "our DFT code", "known_error": "In our tests on over 100 crystals, our DFT code's and VASP's mean charges of an element differed by 0.01 e in the median, and by about 0.3 e at most, in perchlorates, where our DFT code's match a calculation with all the electrons."}, "notes": ["A Bader charge is not an oxidation state: in a salt it's usually smaller, and in an alloy it also counts how the atoms share the space.", "Our own script averages the atoms' charges, and gives any maximum of the density on a bond between two like atoms of a non-metal or metalloid to those atoms.", "The values leave out spin–orbit coupling.", "The remaining notes are on the crystal's structure and ground state.", "In a wide-gap oxide of Ti, V, Nb, Ta, Mo or W, the gap in r²SCAN is typically 0 to 15% below the measured edge of absorption, by our tests.", "With spin–orbit coupling a gap in r²SCAN is usually too narrow, so it needn't be nearer the real one than the gap without."], "values": {"mean_charges_e": {"Sc": 2.1, "Ac": 2.43, "W": 3.15, "O": -1.28}, "mean_basin_volumes_Å3": {"Sc": 8.3, "Ac": 22.7, "W": 8.6, "O": 15.2}}, "structure": {"cell": {"a": 5.343, "c": 10.571}, "sites": [["Sc", "2c", "1/3", "2/3", 0.25], ["Ac", "2b", 0, 0, 0], ["W", "2d", "2/3", "1/3", 0.25], ["O", "12i", 0.0234, 0.3877, 0.6464]], "relaxed_in": "r²SCAN", "starting_structure": "a calculated one from the Alexandria database"}, "ground_state": {"method": "r²SCAN", "program": "our DFT code", "energy_above_hull_meV_per_atom": 34, "magnetic_order": "none"}, "run_times": {"this_property": ["Our DFT code, r²SCAN single point with Bader charges (18 atoms, 196 k-points): 50 s on 4 vCPUs (Intel Xeon)."]}}